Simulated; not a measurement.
{"formula": "CuAsS", "space_group": "Pnma", "property": "optical response and colour of a metal", "method": {"name": "r²SCAN", "program": "dft", "known_error": "In our tests on 21 metals, its reflectance near 633 nm missed the measured one by 4 percentage points in the median, but by 19 to 28 in copper, TiN and AuAl₂, and in an earlier test by 38 in VN."}, "notes": ["The spectrum is that of independent particles, without local fields or spin–orbit coupling. The free electrons' damping isn't calculated, but taken as 0.1 eV. The transitions between bands are smeared by 0.1 eV, and their lifetimes, which would smooth peaks and dips, are left out.", "A reflectance is a flat surface's at normal incidence, and the colour is that of its mirror reflection in daylight. They and ε are means over polarisations. The film is free-standing and has that mean ε, and the sunlight is AM1.5G. The sphere is far smaller than the wavelength, and a value for a range is a mean over photon energy. The dip is the lowest clear local minimum from 390 to 750 nm, and its place is only rough.", "r²SCAN puts the filled d bands of Cu too high, so any transitions from them begin too low, in a true metal by some tenths of an eV.", "The remaining notes are on the crystal's structure and ground state.", "r²SCAN puts Cu's and Ag's filled d levels too high, so such a compound's gap is typically 0.6 to 1.1 eV too narrow, and can close."], "caution": "Some of these results are doubtful; see the notes after them.", "values": {"unscreened_plasma_energy_of_free_electrons_eV": null, "polarisation_of_plasmon_and_onset": "none, as they are those of the mean ε", "lowest_plasmon_eV": null, "interband_onset_eV": 0.44, "reflectance_percent": {"450 nm": 38, "550 nm": 39, "633 nm": 35, "650 nm": 35}, "permittivity_at_633_nm": {"ε1": 13, "ε2": 6.8}, "dip_in_reflectance": {"wavelength_nm": 720, "reflectance_percent": 34}, "interband_ε2": {"0.5 eV": 1.8, "0.75 eV": 4.4, "1 eV": 7.3, "1.25 eV": 7.8, "1.5 eV": 7.4, "2 eV": 7.0, "3 eV": 13, "5 eV": 4.2}, "colour_CIELAB": {"L*": 68, "a*": -3, "b*": -1, "C*": 3}, "sunlight_absorbed_by_an_opaque_piece_percent": 63, "daylight_through_a_10_nm_film_percent": 37, "width_of_hyperbolic_range_eV": 0.0, "absorption_of_a_small_sphere_in_water_um2_per_um3": {"400 to 700 nm": 8.5, "700 to 1350 nm": 3.2}, "mean_interband_ε2_from_800_to_2500_nm": 6.2}, "structure": {"cell": {"a": 11.339, "b": 3.77, "c": 5.41}, "sites": [["Cu", "4c", 0.1741, 0.25, 0.0671], ["As", "4c", 0.0134, 0.25, 0.3486], ["S", "4c", 0.3317, 0.25, 0.3272]], "relaxed_in": "r²SCAN", "starting_structure": "a measured one from the Crystallography Open Database"}, "ground_state": {"method": "r²SCAN", "program": "dft", "energy_above_hull_meV_per_atom": 0, "magnetic_order": "none"}, "notes_on_the_results": {"notes": ["In this method it is a semimetal, whose few free carriers depend on how the Fermi level is smeared. Their plasma energy comes out about 0.2 eV (0.1 along a, 0.3 along b and 0.2 along c), which is too rough to count as a value, and the plasmon gets none either.", "Up to 8 eV, the mean ε₂ of the transitions between bands has local peaks of 7.9 at 1.2 eV, 14 at 3.1 eV and 10 at 6.4 eV. It first reaches 1 at 0.44 eV.", "At 633 nm, depending on the polarisation, it reflects 37% along a, 32% along b and 36% along c, a contrast of 5 points.", "Between 0.5 and 5 eV, a small sphere of it in water absorbs with its most prominent peak at 4.64 eV, where its cross-section for each volume is 56 μm² per μm³ and ε is −0.98 + 5.8i for the polarisation that absorbs most. The sphere's plasmon needs ε₁ near −3.5 and a small ε₂.", "From 6.54 eV to 7.26 eV, ε₁ is negative for one polarisation and positive for another, and that is the widest of several such stretches. But to count as hyperbolic it has to be larger in size than ε₂ in both, and no such range is 0.05 eV wide. Within that stretch it comes nearest at 6.65 eV, where ε is −1.5 + 13i along a, 0.74 + 7.2i along b and 0.13 + 8.4i along c."]}, "run_times": {"this_property": ["r²SCAN single point with independent-particle optics (12 atoms, 270 k-points, 67 empty bands): 16 min on 16 vCPUs (AMD EPYC)."]}}